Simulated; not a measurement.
{"formula": "Ca8AsP3I4", "space_group": "R-3m", "property": "point defect", "of": {"defect": "As vacancy"}, "method": {"name": "r²SCAN+rVV10 supercell at one k-point, searched from several starting structures in PBEsol, corrected for its size, and set against HSE06's band edges", "program": "VASP 6.6.1, with our DFT code for the band edges and the permittivity, and pydefect 0.10.1 for the correction", "known_error": "Seven anion vacancies' levels were 0.6 eV from measured ones on average; formation energies were 0.5 eV off for Schottky and Frenkel pairs, nearly all in halides, and a like calculation of neutral oxygen vacancies was 0.8 eV off."}, "notes": ["Charges from +3 to +1 were calculated, in a supercell of 64 atoms whose images lie 12.4 Å apart. There, at one mean-value k-point, away from Γ, VASP relaxed six defect structures with PBEsol, and then, with r²SCAN+rVV10, the best at each charge that the defect held. A relaxation stops, often at its first step in the second functional, once it is predicted to gain under 4 meV more in the first or 8 meV in the second, and that gain is counted. One that runs out of steps may have up to 50 meV left. The size correction (after Kumagai and Oba) uses a static permittivity of 9.9 to 11.7 by axis.", "The remaining notes are on the crystal's structure and ground state.", "The gap in r²SCAN+rVV10 is typically 20 to 30% too narrow, by our tests."], "caution": "Some of these results are doubtful; see the notes after them.", "values": {"host_band_gap_eV": 2.27, "stable_charges": [2, 1, 0], "further_charges_may_be_stable": true, "transition_levels": [{"charges": "+2/+1", "above_valence_band_eV": 0.93, "below_conduction_band_eV": 1.34}, {"charges": "+1/0", "above_valence_band_eV": null, "below_conduction_band_eV": null}], "formation_energy_with_fermi_level_at_valence_band_top_eV": {"+3": -2.16, "+2": -2.26, "+1": -1.33, "0": null}, "formation_energy_with_fermi_level_in_mid_gap_eV": -0.2, "growth_for_these_energies": {"favours_the_defect": "most", "chemical_potentials_from_elements_at_0_K_eV": {"As": -3.74}, "in_equilibrium_with": ["elemental Ca", "solid Ca₂AsI from the Materials Project", "solid Ca₃AsI₃ from the Materials Project"]}, "opposite_growth": {"chemical_potentials_from_elements_at_0_K_eV": {"As": -0.4}, "in_equilibrium_with": ["solid Ca₂AsI from the Materials Project", "solid Ca₂PI from the Materials Project", "solid Ca₃AsI₃ from the Materials Project", "solid Ca₅P₈ from the Materials Project"], "adds_to_formation_energy_eV": 3.34}, "unpaired_electrons": {"+2": 1, "+1": 0}, "capture_of_a_carrier": {"charge_before": 2, "captures": "electron", "zero_phonon_line_eV": 1.34, "relaxation_energy_eV": 0.42, "mean_phonon_energy_meV": 24, "huang_rhys_factor": 17.2, "classical_barrier_to_nonradiative_capture_eV": 0.51, "emission_peak_if_radiative_eV": 0.92, "emission_width_at_300_K_eV": 0.36}}, "structure": {"cell": {"a": 8.6, "c": 22.118}, "sites": [["Ca", "6c", 0, 0, 0.2697], ["Ca", "18h", 0.1648, 0.8352, 0.6026], ["As", "3a", 0, 0, 0], ["P", "9e", 0.5, 0, 0], ["I", "3b", 0, 0, 0.5], ["I", "9d", 0.5, 0, 0.5]], "relaxed_in": "r²SCAN+rVV10", "starting_structure": "a calculated one from the Alexandria database"}, "ground_state": {"method": "r²SCAN+rVV10", "program": "our DFT code", "energy_above_hull_meV_per_atom": 1, "magnetic_order": "none"}, "notes_on_the_results": {"notes": ["Aligned by the mean electrostatic potential, HSE06's valence-band top lies 0.25 eV below r²SCAN+rVV10's, and its conduction-band bottom 0.19 eV above r²SCAN+rVV10's, whose gap is 1.83 eV with the supercell's settings. These values leave out spin–orbit coupling, which narrows the ground state's gap by 0.06 eV. Unless it is said below, a deep level stays put while those edges move, so its depth changes by that edge's shift.", "The level (+1/0) isn't settled: at a charge of 0, its electron might trap itself in so polar a crystal, and no distortion that would trap it was calculated. It isn't known whether the defect can turn negative.", "At a charge of +2, with one unpaired electron, its 6 nearest Ca (at first 2.88 Å away) move about 0.15 Å outwards. At a charge of +1, its 6 nearest Ca (at first 2.88 Å away) move by under 0.05 Å on average.", "At a charge of +2 the defect can capture an electron from the conduction-band bottom, which frees 1.34 eV. The atoms then move, by 2.8 amu^½ Å in mass-weighted distance, and give 0.42 eV to phonons, so the emission peaks at 0.92 eV. Of that relaxation, 0.16 eV is the correction for the cell's size, mostly for the ions' polarisation beyond it. The motion and its forces are only those within the cell. By the forces that set off that motion, the phonons' mean energy is 24 meV, and so the Huang–Rhys factor is 17. That makes the band 0.24 eV wide at half its height in the cold, and 0.36 eV at 300 K. The two states' parabolas cross 0.51 eV up, which is the classical barrier to capture without light. Any error in HSE06's gap passes into these energies. Stiff modes rule the phonons' mean energy, so the Huang–Rhys factor is a lower bound. In our tests in GaN, this method's emission peaks were 0.15 to 0.9 eV too low.", "These further numbers aren't settled. With a calculated band mass of 0.5 free-electron masses, a hydrogen-like model would bind the electron at a charge of 0 by roughly 0.055 eV.", "With the Fermi level at the valence-band top, I on As's site and a distant vacancy of I together cost 0.8 eV less, so there this vacancy may turn into such a pair.", "These numbers aren't settled, and are only for information. With the Fermi level at the valence-band top, the formation energy came out at 0.88 eV or less at a charge of 0. A bound isn't a run's energy, but that of the next charge with a weakly bound carrier added.", "I₂ is taken as no richer than at 1000 K and 1 bar, and all else is at 0 K. With the Fermi level less than 1.33 eV above the valence-band top its energy is below zero, so it would form until it had pushed the Fermi level back."]}, "run_times": {"this_property": ["Our DFT code, r²SCAN single point, 2 runs (16 atoms): 11 s (25 k-points) and 24 s (108 k-points) on 4 vCPUs (Intel Xeon).", "Our DFT code, r²SCAN single point with band energies (16 atoms, 25 k-points, bands at 35 k-points): 10 s on 16 vCPUs (Intel Xeon).", "Our DFT code, r²SCAN single point with band energies, 2 runs (16 atoms): 10 s (25 k-points, bands at 3 k-points) and 22 s (50 k-points, bands at 4 k-points) on 4 vCPUs (Intel Xeon).", "Our DFT code, HSE06 single point (16 atoms, 25 k-points): 54 s on 16 vCPUs (Intel Xeon).", "Our DFT code, r²SCAN DFPT Γ-point phonons, permittivity and Born charges with their ground state (16 atoms, 50 k-points, further k-points of its own for the field's response): 1.8 min on 16 vCPUs (Intel Xeon).", "pydefect, finite-size charge corrections, 11 runs: 2 to 3 s each on 4 vCPUs (AMD EPYC), summing to 24 s.", "Its runs, timed or not, include those on the perfect crystal, and any on an element, but not those behind its hull of competing phases."]}}